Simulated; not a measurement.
{"formula": "Mg6MnVO8", "space_group": "P4/mmm", "property": "magnetic ground state among collinear orders", "method": {"name": "r²SCAN+U (U = 1.7 eV on Mn and 1 eV on V)", "program": "dft", "known_error": "On oxides and halides with a U in our tests, it told rightly whether a magnet has a net moment or is an antiferromagnet in 158 of 184, missed measured ordered moments by 0.3 μB on average, and gave an order to 10 of 11 that really have none. Its competing phases and elements may have used any of our builds. Put on one zero, their energies agreed within 0.13 meV per atom in nine of ten, but about one magnetic run in fifty ended in another state."}, "notes": ["The moments are spins alone, and a site's is that within a sphere whose radius is about 0.4 of its atom's shortest bond.", "A label such as O3 counts that element's sites, in the structure's order.", "In our tests on oxides, the gap in r²SCAN with a U missed measured ones by 0.5 eV on average, and was about as often too wide as too narrow."], "caution": "Some of these results are doubtful; see the notes after them.", "structure": {"cell": {"a": 4.258, "c": 8.52}, "sites": [["Mg", "1a", 0, 0, 0], ["Mg", "1c", 0.5, 0.5, 0], ["Mg", "4i", 0, 0.5, 0.2468], ["Mn", "1b", 0, 0, 0.5], ["V", "1d", 0.5, 0.5, 0.5], ["O", "2e", 0, 0.5, 0.5], ["O", "2f", 0, 0.5, 0], ["O", "2g", 0, 0, 0.242], ["O", "2h", 0.5, 0.5, 0.2456]], "relaxed_in": "r²SCAN+U (U = 1.7 eV on Mn and 1 eV on V)", "starting_structure": "a calculated one from the Materials Project"}, "values": {"magnetic_order": "antiferromagnetic", "kind_of_order_is_decided_in_this_method": false, "net_moment_μB_per_formula_unit": 0.0, "site_moments_μB": {"Mn": [4.14, -4.14], "V": [2.2, -2.2], "O3": [0.04, -0.04]}, "list_of_orders": [{"order": "spins opposed in 3/4 of the Mn–V pairs at 3.02 Å, half of the Mn–Mn pairs at 4.27 Å, half of the V–V pairs at 4.27 Å and none of the Mn–Mn pairs at 8.51 Å", "energy_meV_per_magnetic_atom": -110}, {"order": "the ground state's order (spins opposed in half of the Mn–V pairs at 3.02 Å, all of the Mn–Mn pairs at 4.27 Å, all of the V–V pairs at 4.27 Å and none of the Mn–Mn pairs at 8.51 Å)", "energy_meV_per_magnetic_atom": -110}, {"order": "spins opposed in half of the Mn–V pairs at 3.02 Å, all of the Mn–Mn pairs at 4.27 Å, all of the V–V pairs at 4.27 Å and all of the Mn–Mn pairs at 8.51 Å", "energy_meV_per_magnetic_atom": -110}, {"order": "Mn opposed to V (spins opposed in all of the Mn–V pairs at 3.02 Å, none of the Mn–Mn pairs at 4.27 Å, none of the V–V pairs at 4.27 Å and none of the Mn–Mn pairs at 8.51 Å)", "energy_meV_per_magnetic_atom": -108}, {"order": "parallel spins", "energy_meV_per_magnetic_atom": 0}]}, "ground_state": {"method": "r²SCAN+U", "program": "dft", "energy_above_hull_meV_per_atom": 36}, "notes_on_the_results": {"notes": ["By their coarse meshes of k-points, the list's energies can be several meV off.", "The lowest calculated mixture of competing phases rests on the fitted energy of Mn, with which that metal's compounds are usually off by 0.1 eV for each of its atoms, and seldom by over 0.3. Alloys and other metal-rich compounds of Mn are left out in r²SCAN+U, and one of them might lower the mixture.", "The magnetic order is undecided, since the lowest states are too close to rank with confidence. One of them has a net moment of 2.0 μB per formula unit, and the values are for another. Spins are opposed in half of the Mn–V pairs at 3.01 Å and in all of the Mn–Mn pairs at 4.26 Å. The spins form alternating (110) layers, 3.0 Å apart. The pairs that O bridges at over 140° are Mn–O–Mn at 4.26 Å (180°), all opposed; and V–O–V at 4.26 Å (180°), all opposed.", "No state is clearly lower than this one, of those found from 11 collinear starts. The list's distances and energies, per Mn or V atom, are from rougher runs with fewer k-points, on the structure relaxed from parallel spins. With the two compared states relaxed and with the full k-points, this state lies 113 meV per Mn or V atom below parallel spins. In rougher runs, whose k-points may differ, another magnetic order lies only 1.1 meV per Mn or V atom above the one that is given, and has a gap in r²SCAN+U that is about 0.4 eV narrower. The list leaves out further states, from −108 up.", "In its magnetic order, a distortion strains the crystal by up to 0.4%, which is averaged out in the structure that is given."]}}